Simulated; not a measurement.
{"formula": "Sc3Pd12Bi", "space_group": "P4/mmm", "property": "optical response and colour of a metal", "method": {"name": "r²SCAN", "program": "dft", "known_error": "In our tests on 21 metals, its reflectance near 633 nm missed the measured one by 4 percentage points in the median, but by 19 to 28 in copper, TiN and AuAl₂, and in an earlier test by 38 in VN."}, "notes": ["The spectrum is that of independent particles, without local fields or spin–orbit coupling. The free electrons' damping isn't calculated, but taken as 0.1 eV. The transitions between bands are smeared by 0.1 eV, and their lifetimes, which would smooth peaks and dips, are left out.", "A reflectance is a flat surface's at normal incidence, and the colour is that of its mirror reflection in daylight. They and ε are means over polarisations. The film is free-standing and has that mean ε, and the sunlight is AM1.5G. The sphere is far smaller than the wavelength, and a value for a range is a mean over photon energy.", "The lowest plasmon is taken as the first energy at which ε₁ rises through zero with an ε₂ under 2, or under 5 if that zero is sharp. The strongest peak of energy loss can lie far higher. Over 8 eV ε₁ often grazes zero, so the plasmon can be many eV wide, and another zero could have counted. Its energy hasn't been tested against measurement."], "structure": {"cell": {"a": 4.006, "c": 16.006}, "sites": [["Sc", "1a", 0, 0, 0], ["Sc", "2g", 0, 0, 0.2431], ["Pd", "1c", 0.5, 0.5, 0], ["Pd", "1d", 0.5, 0.5, 0.5], ["Pd", "2h", 0.5, 0.5, 0.2479], ["Pd", "4i", 0, 0.5, 0.1232], ["Pd", "4i", 0, 0.5, 0.3691], ["Bi", "1b", 0, 0, 0.5]], "relaxed_in": "r²SCAN", "starting_structure": "a calculated one from the Alexandria database"}, "values": {"unscreened_plasma_energy_of_free_electrons_eV": 3.16, "least_unscreened_plasma_energy_over_polarisations_eV": 2.66, "polarisation_of_plasmon_and_onset": "across c", "lowest_plasmon_eV": 9.1, "interband_onset_eV": null, "reflectance_percent": {"450 nm": 65, "550 nm": 58, "633 nm": 52, "650 nm": 51}, "permittivity_at_633_nm": {"ε1": 13, "ε2": 25}, "interband_ε2": {"0.5 eV": 45, "0.75 eV": 39, "1 eV": 28, "1.25 eV": 23, "1.5 eV": 22, "2 eV": 26, "3 eV": 14, "5 eV": 7.1}, "colour_CIELAB": {"L*": 81, "a*": -2, "b*": -6, "C*": 7}, "sunlight_absorbed_by_an_opaque_piece_percent": 43, "daylight_through_a_10_nm_film_percent": 13, "width_of_hyperbolic_range_eV": 0.0, "absorption_of_a_small_sphere_in_water_um2_per_um3": {"400 to 700 nm": 9.9, "700 to 1350 nm": 4.5}, "mean_interband_ε2_from_800_to_2500_nm": 30}, "ground_state": {"method": "r²SCAN", "program": "dft", "energy_above_hull_meV_per_atom": 1, "magnetic_order": "none"}, "notes_on_the_results": {"notes": ["The free electrons' plasma energy is 3.16 eV (3.4 across c and 2.7 along c). The plasmon is given for light polarised across c, where the crystal conducts best. That polarisation's ε₁ first rises through zero at 0.80 eV, but with an ε₂ of 29 that is too damped to count as a plasmon. The lowest zero that is sharp, or has little loss, is the plasmon at 9.10 eV.", "Up to 8 eV, the mean ε₂ of the transitions between bands has local peaks of 35 at 2.4 eV and 15 at 4.0 eV. For light polarised across c, the ε₂ of the transitions between bands is already over 1 at 0.3 eV, the lowest energy that is looked at, so no onset is given. A clear window, in which it stays under 1 just above the plasmon, is looked for only where the plasmon lies under 5 eV.", "At 633 nm, depending on the polarisation, it reflects 54% across c and 48% along c, a contrast of 6 points.", "Between 0.5 and 5 eV, a small sphere of it in water absorbs with its most prominent peak at 3.36 eV, where its cross-section for each volume is 32 μm² per μm³ and ε is −3.1 + 10i for the polarisation that absorbs most. By 5 eV that cross-section has risen further, to 75. The sphere's plasmon needs ε₁ near −3.5 and a small ε₂.", "From 0.44 eV to 0.79 eV, ε₁ is negative for one polarisation and positive for another, and that is the widest of several such stretches. But to count as hyperbolic it has to be larger in size than ε₂ in both, and no such range is 0.05 eV wide. Within that stretch it comes nearest at 0.60 eV, where ε is −10 + 38i across c and 13 + 62i along c."]}, "run_times": {"this_property": ["r²SCAN single point with independent-particle optics (16 atoms, 256 k-points, 128-point k-mesh for the optics, 285 bands, k·p interpolation between the k-points): 4.8 min on 4 vCPUs (AMD EPYC)."]}}